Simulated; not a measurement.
{"formula": "ScAgSn", "space_group": "F-43m", "property": "orbital make-up of the electronic states", "method": {"name": "r²SCAN, with Löwdin's projections of the states", "program": "our DFT code", "known_error": "In our tests on 61 crystals, our DFT code and VASP agreed within 0.05 eV on a centre and 1 point on a share nine times in ten, but another choice of orbitals often changes a share by 10 to 60% of itself, and typically moves a centre by 0.1 eV, or by 0.3 for an early metal's d and 0.7 for a metal's p."}, "notes": ["Our DFT code projects the states on free atoms' orbitals, made orthogonal by Löwdin's method, and our own script averages over energy, so counts and shares are approximate.", "A shell's centre is the mean energy of the middle 80% of its filled states, over all its element's atoms, and its marks are the means around their 10% and 90% points. Its count includes its share of the bonds, so a formally empty shell has one too.", "Energies are from the Fermi level, and states are counted down to −12 eV, or −17 for Sc 3d, Sn 5s and Sn 5p. A shell may have gaps between its marks, so its centre is a mean and needn't be a level. Weight in a distant band can pull a mark far out, and the centre too.", "Densities of states are of both spins, and are converged to about 5%, except beside narrow peaks and in dips. Those at the Fermi level are averaged over about 0.1 eV, so beside a steep edge they take in its tail.", "The rest of the states lies in shells that aren't named, such as most elements' outer s, or in no orbital, as between the atoms. Most metals' empty p shells aren't projected on, so their neighbours' counts and shares take in part of that weight.", "The d shell of Sc is wide enough to take in part of the neighbours' states, so its weight in the filled states and at the Fermi level can be too high.", "These states are calculated without spin–orbit coupling, which would split Sn 5p."], "caution": "The crystal's structure or ground state is in some doubt; see the notes after the results.", "structure": {"cell": {"a": 6.48}, "sites": [["Sc", "4a", 0, 0, 0], ["Ag", "4c", 0.25, 0.25, 0.25], ["Sn", "4b", 0.5, 0.5, 0.5]], "relaxed_in": "r²SCAN", "starting_structure": "a calculated one from the Alexandria database"}, "values": {"filled_shells": {"Sc 3d": {"electrons_per_atom": 1.8, "centre_eV": -2.1, "lower_mark_eV": -6.2, "upper_mark_eV": -0.6}, "Ag 4d": {"electrons_per_atom": 9.7, "centre_eV": -5.99, "lower_mark_eV": -6.4, "upper_mark_eV": -5.4}, "Sn 5s": {"electrons_per_atom": 1.5, "centre_eV": -7.81, "lower_mark_eV": -9.0, "upper_mark_eV": -3.7}, "Sn 5p": {"electrons_per_atom": 3.4, "centre_eV": -2.54, "lower_mark_eV": -5.7, "upper_mark_eV": -1.0}}, "states_at_the_fermi_level_per_eV_per_atom": 0.12, "mean_states_per_eV_per_atom_in_ranges_from_the_fermi_level": {"−1.5 to 0 eV": 0.48, "−0.3 to 0 eV": 0.11, "0 to 0.3 eV": 0.13, "0 to 1.5 eV": 0.68}, "shares_at_the_fermi_level_percent": {"Sc 3d": 73, "Sn 5p": 15, "Ag 4d": 4, "the rest": 8}, "states_at_the_fermi_level_per_eV_per_atom_of_its_element": {"Sc 3d": 0.27, "Ag 4d": 0.013, "Sn 5s": 0.001, "Sn 5p": 0.057}}, "ground_state": {"method": "r²SCAN", "program": "our DFT code", "energy_above_hull_meV_per_atom": 21, "magnetic_order": "none"}, "notes_on_the_results": {"notes": ["Within 1.5 eV of the Fermi level the density of states, per eV and atom and averaged over about 0.1 eV, is highest (2.50) at the upper end of that range. Within 1.5 eV of the Fermi level it is lowest (0.10) at −0.05 eV.", "The remaining notes are on the crystal's structure and ground state.", "The crystal lies 21 meV per atom above another structure of this formula, one built by analogy with a form of LuAgSn, in space group P6_3mc.", "Another structure of this formula, a measured one (COD 4307155) in space group Ima2, lies 12 meV per atom below the crystal.", "The ground state's bands, in r²SCAN, touch or overlap only slightly, and that functional can close a real gap."]}, "run_times": {"this_property": ["Our DFT code, r²SCAN single point with density of states (3 atoms, 10×10×10 k-mesh, 18×18×18 k-mesh for the density of states): 27 s on 4 vCPUs (Intel Xeon)."]}}